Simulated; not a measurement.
{"material": "amorphous Hf₉₃Al₇ oxide", "nominal_atomic_percent": {"Al": 2.36, "Hf": 31.37, "O": 66.27}, "how_its_cells_were_made": "The learned potential PET-MAD-S 1.6 cooled 6 melts of about 100 atoms (starting temperature 4300 to 4500 K) at 94 to 99 K/ps, with its pressure corrected to DFT's, to 45% of their starting temperature, and then to 300 K in a few ps. VASP, in r²SCAN+rVV10 without spin, then relaxed each glass's atoms and volume at 0 K. Springs kept the hot anions from pairing. So fast a quench leaves more disorder than a real glass has, and the composition may really crystallise or unmix.", "cells": 6, "density": {"method": "The volume that VASP's r²SCAN+rVV10 gave after the learned potential's quench.", "known_error": "It was 4% from the measured density (root mean square) in 45 oxide glasses and dense films.", "g_per_cm3": 9.24}, "thermal_conductivity": {"method": "Calculated by the harmonic theory of Allen and Feldman, in r²SCAN+rVV10 without spin, by our plane-wave PAW DFT code. That relaxed each cell's atoms again at its volume, to 0.003 eV/Å, and found its force constants by perturbation theory, at 500 eV and Γ. They were interpolated to 4×4×4 wavevectors, with the long-ranged forces of the Born charges. A mode's diffusivity sums its couplings to the others by the heat flux, and we gave that sum's delta function a Gaussian's standard deviation of 1.1 to 1.2 meV, which is four spacings of the lower half of the modes. The modes have Bose–Einstein statistics, and the structure is frozen at every temperature. Anharmonicity, the long free paths of sound waves, any electrons' heat and a film's interfaces are left out.", "known_error": "It usually reads low, and it failed its check on films. For about 55 bulk oxide glasses at room temperature, it gave a median 0.8 of the measured value, and 0.65 to 1.1 for eight in ten. About a quarter of those were measured as diffusivities, which we multiplied by our own heat capacities. For 19 oxide and nitride films the median was 0.8 too, but that range was 0.5 to 1.6, and it predicted the changes between one laboratory's films no better than assuming none. In–Zn and In–Ga–Zn oxides read 0.45 to 0.75, and no oxide of Hf or Zr could be checked. Other temperatures are nearly unchecked, and the cold values can be much lower still, as Si₃N₄'s was at 100 K.", "numerical_tests": "In tests on three to fourteen oxide cells each, other k-points, a higher cutoff or HSE06 moved the value at 300 K by under 2%. Twice the atoms moved Al₂O₃'s by 2%, and SiO₂'s by −1 ± 8%. VASP's force constants, with our own sum, agreed within 3% in two cells.", "cautions": ["Some of these results are doubtful; see the notes after them."], "at_300_k_w_per_m_k": 0.875, "its_standard_error_over_the_cells": 0.02, "by_cell_at_300_k_w_per_m_k": {"1": 0.852, "2": 0.827, "3": 0.89, "4": 0.969, "5": 0.903, "6": 0.806}, "thermal_diffusivity_at_300_k_mm2_per_s": 0.34, "by_temperature_w_per_m_k": {"100 K": 0.421, "150 K": 0.584, "200 K": 0.712, "250 K": 0.806, "300 K": 0.875, "400 K": 0.961, "500 K": 1.01, "600 K": 1.04}, "notes_on_the_results": {"cautions": ["In cells 1 and 6, the Bragg reflections are near or over our limit for a glass, so there may be some crystalline order.", "In cell 3, some interpolated modes away from Γ are imaginary, and are left out."]}}, "minimum_thermal_conductivity": {"method": "Cahill and Pohl's formula, for comparison, with the speeds of sound from Voigt's averages of VASP's r²SCAN+rVV10 elastic constants. For those a learned potential proposed how the ions follow a strain.", "known_error": "For about 75 oxides and nitrides, the value at 300 K was a median 1.0 times the measured one, and 0.7 to 1.6 for eight in ten. Such cells' Young's moduli average about a fifth under the measured ones, so the speeds are probably a tenth low.", "longitudinal_and_transverse_speeds_km_per_s": [4.96, 2.53], "at_300_k_w_per_m_k": 0.95, "at_high_temperature_w_per_m_k": 1.1}, "thermodynamics": {"method": "Our harmonic sums over the same r²SCAN+rVV10 modes of our DFT code, at constant volume.", "known_error": "They weren't checked against measurements. They leave out anharmonicity, expansion, the glass transition and the configurational entropy.", "heat_capacity_j_per_g_k": {"100 K": 0.116, "150 K": 0.173, "200 K": 0.219, "250 K": 0.253, "300 K": 0.279, "400 K": 0.311, "500 K": 0.33, "600 K": 0.341}, "vibrational_entropy_at_300_k_j_per_k_and_mole_of_atoms": 19.9, "zero_point_energy_mev_per_atom": 68.9}, "vibrations": {"method": "Our sums over the same harmonic r²SCAN+rVV10 modes and Allen–Feldman diffusivities of our DFT code, with the cells pooled. A participation ratio is 1 where all atoms share a mode's energy equally.", "known_error": "They weren't checked against measurements. In four cells of various glasses, VASP's wavenumbers agreed within about 5 cm⁻¹ (root mean square). So small a cell describes the lowest band poorly, and overstates a localised mode's participation ratio.", "columns": ["per cent of the modes", "their mean diffusivity in mm²/s", "per cent of the conductivity at 300 K", "their mean participation ratio at Γ", "per cent of the infrared intensity at Γ, by the Born charges of every cell"], "by_wavenumber_per_cm": {"0 to 50": [1.7, 0.808, 5.5, 0.16, 0.1], "50 to 100": [8.1, 0.464, 14.6, 0.23, 0.8], "100 to 150": [10.1, 0.397, 15.2, 0.26, 1.6], "150 to 200": [8.7, 0.343, 11.0, 0.32, 3.0], "200 to 250": [8.0, 0.258, 7.4, 0.36, 6.9], "250 to 300": [6.7, 0.266, 6.1, 0.36, 10.8], "300 to 350": [6.5, 0.302, 6.3, 0.34, 14.7], "350 to 400": [6.6, 0.321, 6.3, 0.34, 13.3], "400 to 450": [7.1, 0.328, 6.5, 0.34, 11.6], "450 to 500": [6.8, 0.317, 5.6, 0.33, 9.8], "500 to 550": [6.6, 0.289, 4.6, 0.32, 8.8], "550 to 600": [6.0, 0.283, 3.7, 0.3, 6.8], "600 to 650": [4.4, 0.299, 2.5, 0.28, 3.2], "650 to 700": [3.6, 0.317, 2.0, 0.29, 2.7], "700 to 750": [3.7, 0.271, 1.6, 0.26, 2.3], "750 to 800": [3.1, 0.214, 0.9, 0.18, 1.8], "800 to 850": [1.6, 0.103, 0.2, 0.09, 0.7], "850 to 900": [0.6, 0.077, 0.0, 0.05, 0.8], "900 to 950": [0.1, 0.057, 0.0, 0.02, 0.3]}}, "dielectric_response": {"method": "Perturbation theory in r²SCAN+rVV10 by our DFT code, on a shifted 2×2×2 mesh, with the ions' part from the harmonic modes at Γ. One soft mode can dominate that part in a cell, so these are medians over every cell.", "known_error": "These weren't themselves checked against measurements. In 356 oxide cells both constants were a median 2% above those of a method in VASP, whose static constant erred by about 25% against measured oxides. That one was 1.6 to 1.8 times too high for five of nine films with much La or Zr, and only 0.4 to 0.6 of the four highest measured constants, those of Nb₂O₅, SrTa₂O₆, LaLuO₃ and a bismuth borate.", "electronic_dielectric_constant": 4.32, "static_dielectric_constant": 20.3, "mean_born_charges_e": {"Al": 3.22, "Hf": 4.98, "O": -2.47}}, "run_times": ["r²SCAN+rVV10 relaxation, perturbation theory with a field and Allen–Feldman sums in our DFT code, 6 runs (98 to 101 atoms): 740 to 1,100 s each on 16 vCPUs (AMD EPYC)."]}